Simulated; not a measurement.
{"formula": "K2GeO2S", "space_group": "C2/m", "property": "orbital make-up of the electronic states", "method": {"name": "r²SCAN, with Löwdin's projections of the states", "program": "our DFT code", "known_error": "In our tests on 61 crystals, our DFT code and VASP agreed within 0.05 eV on a centre and 1 point on a share nine times in ten, but another choice of orbitals often changes a share by 10 to 60% of itself, and typically moves a centre by 0.1 eV, or by 0.3 for an early metal's d and 0.7 for a metal's p."}, "notes": ["Our DFT code projects the states on free atoms' orbitals, made orthogonal by Löwdin's method, and our own script averages over energy, so counts and shares are approximate.", "A shell's centre is the mean energy of the middle 80% of its filled states, over all its element's atoms, and its marks are the means around their 10% and 90% points. Its count includes its share of the bonds, so a formally empty shell has one too.", "What a shell has below the lowest energy that is counted, as in the 2s bands of N, O and F, is left out, so its count can be short.", "Energies are from the valence-band top, and states are counted down to −12 eV, or −17 for K 3p and Ge 4s. A shell may have gaps between its marks, so its centre is a mean and needn't be a level. Weight in a distant band can pull a mark far out, and the centre too.", "The shares of the highest filled and the lowest empty state are means over any states that are degenerate with them. Those within 0.3 eV can differ, since a flatter band nearby can outweigh that state.", "The remaining notes are on the crystal's structure and ground state.", "The gap in r²SCAN is typically 20 to 30% too narrow, by our tests."], "caution": "Some of these results are doubtful; see the notes after them.", "values": {"filled_shells": {"K 3p": {"electrons_per_atom": 6.0, "centre_eV": -12.29, "lower_mark_eV": -12.5, "upper_mark_eV": -12.0}, "Ge 4s": {"electrons_per_atom": 0.7, "centre_eV": -7.32, "lower_mark_eV": -11.5, "upper_mark_eV": -5.1}, "Ge 4p": {"electrons_per_atom": 1.3, "centre_eV": -3.99, "lower_mark_eV": -9.8, "upper_mark_eV": -1.6}, "O 2p": {"electrons_per_atom": 5.1, "centre_eV": -2.14, "lower_mark_eV": -5.3, "upper_mark_eV": -0.7}, "S 3p": {"electrons_per_atom": 4.9, "centre_eV": -0.88, "lower_mark_eV": -3.4, "upper_mark_eV": -0.1}}, "shares_within_0.3_eV_of_the_valence_band_top_percent": {"S 3p": 80, "O 2p": 16, "Ge 4p": 1, "the rest": 3}, "shares_within_0.3_eV_of_the_conduction_band_bottom_percent": {"Ge 4s": 11, "S 3p": 9, "O 2p": 7, "the rest": 72}, "shares_of_the_highest_filled_state_percent": {"S 3p": 83, "O 2p": 14, "Ge 4p": 1, "the rest": 2}, "shares_of_the_lowest_empty_state_percent": {"Ge 4s": 10, "S 3p": 7, "O 2p": 6, "the rest": 77}}, "structure": {"cell": {"a": 12.562, "b": 6.316, "c": 8.195, "beta": 127.25}, "sites": [["K", "4i", 0.0875, 0, 0.3132], ["K", "4i", 0.3603, 0, 0.2567], ["Ge", "4i", 0.3816, 0, 0.8144], ["O", "4g", 0, 0.2983, 0], ["O", "4i", 0.3747, 0, 0.5991], ["S", "4i", 0.1955, 0, 0.7731]], "relaxed_in": "r²SCAN", "starting_structure": "a calculated one, made by putting other elements into a structure from the Materials Project or the Crystallography Open Database and relaxing it with the learned potential PET-OMat"}, "ground_state": {"method": "r²SCAN", "program": "our DFT code", "energy_above_hull_meV_per_atom": 35, "magnetic_order": "none"}, "notes_on_the_results": {"notes": ["The highest energy at which K 3p holds most of the states is −12.06 eV, and the next band begins 0.50 eV above that.", "The rest of the states lies in shells that aren't named, such as most elements' outer s, or in no orbital, as between the atoms. At the conduction-band bottom it is so large that the named shells are a poor description. Most metals' empty p shells aren't projected on, so their neighbours' counts and shares take in part of that weight."]}, "run_times": {"this_property": ["Our DFT code, r²SCAN single point with density of states (12 atoms, 5×5×5 k-mesh, 11×11×11 k-mesh for the density of states): 51 s on 16 vCPUs (Intel Xeon)."]}}